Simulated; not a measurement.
{"formula": "Ag3InGa3", "space_group": "P6_3/mmc", "property": "orbital make-up of the electronic states", "method": {"name": "r²SCAN, with Löwdin's projections of the states", "program": "our DFT code", "known_error": "In our tests on 61 crystals, our DFT code and VASP agreed within 0.05 eV on a centre and 1 point on a share nine times in ten, but another choice of orbitals often changes a share by 10 to 60% of itself, and typically moves a centre by 0.1 eV, or by 0.3 for an early metal's d and 0.7 for a metal's p."}, "notes": ["Our DFT code projects the states on free atoms' orbitals, made orthogonal by Löwdin's method, and our own script averages over energy, so counts and shares are approximate.", "A shell's centre is the mean energy of the middle 80% of its filled states, over all its element's atoms, and its marks are the means around their 10% and 90% points. Its count includes its share of the bonds, so a formally empty shell has one too.", "Energies are from the Fermi level, and states are counted down to −12 eV, or −17 for In 5s, In 5p, Ga 4s and Ga 4p. A shell may have gaps between its marks, so its centre is a mean and needn't be a level. Weight in a distant band can pull a mark far out, and the centre too.", "Densities of states are of both spins, and are converged to about 5%, except beside narrow peaks and in dips. Those at the Fermi level are averaged over about 0.1 eV, so beside a steep edge they take in its tail.", "The rest of the states lies in shells that aren't named, such as most elements' outer s, or in no orbital, as between the atoms. Most metals' empty p shells aren't projected on, so their neighbours' counts and shares take in part of that weight.", "These states are calculated without spin–orbit coupling, which would split In 5p."], "values": {"filled_shells": {"Ag 4d": {"electrons_per_atom": 9.8, "centre_eV": -5.2, "lower_mark_eV": -6.2, "upper_mark_eV": -4.0}, "In 5s": {"electrons_per_atom": 1.5, "centre_eV": -5.23, "lower_mark_eV": -7.8, "upper_mark_eV": -1.1}, "In 5p": {"electrons_per_atom": 2.1, "centre_eV": -3.0, "lower_mark_eV": -6.5, "upper_mark_eV": -0.4}, "Ga 4s": {"electrons_per_atom": 1.3, "centre_eV": -5.57, "lower_mark_eV": -9.6, "upper_mark_eV": -1.4}, "Ga 4p": {"electrons_per_atom": 2.0, "centre_eV": -3.65, "lower_mark_eV": -8.2, "upper_mark_eV": -0.5}}, "states_at_the_fermi_level_per_eV_per_atom": 0.39, "mean_states_per_eV_per_atom_in_ranges_from_the_fermi_level": {"−1.5 to 0 eV": 0.36, "−0.3 to 0 eV": 0.36, "0 to 0.3 eV": 0.4, "0 to 1.5 eV": 0.35}, "shares_at_the_fermi_level_percent": {"Ga 4p": 43, "In 5p": 23, "Ga 4s": 11, "Ag 4d": 5, "In 5s": 4, "the rest": 13}, "states_at_the_fermi_level_per_eV_per_atom_of_its_element": {"Ag 4d": 0.05, "In 5s": 0.12, "In 5p": 0.64, "Ga 4s": 0.097, "Ga 4p": 0.39}}, "structure": {"cell": {"a": 8.111, "c": 4.82}, "sites": [["Ag", "6h", 0.548, 0.096, 0.25], ["In", "2c", "1/3", "2/3", 0.25], ["Ga", "6h", 0.887, 0.774, 0.25]], "relaxed_in": "r²SCAN", "starting_structure": "a calculated one from the Alexandria database"}, "ground_state": {"method": "r²SCAN", "program": "our DFT code", "energy_above_hull_meV_per_atom": 114, "magnetic_order": "none"}, "notes_on_the_results": {"notes": ["Within 1.5 eV of the Fermi level the density of states, per eV and atom and averaged over about 0.1 eV, is highest (0.43) at +1.35 eV. Within 1.5 eV of the Fermi level it is lowest (0.24) at +1.05 eV."]}, "run_times": {"this_property": ["Our DFT code, r²SCAN single point with density of states (14 atoms, 200 k-points, 1,400-point k-mesh for the density of states): 24 s on 16 vCPUs (AMD EPYC)."]}}